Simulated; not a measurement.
{"formula": "Cs2SnSe2S", "space_group": "C2/m", "property": "spin–orbit splittings at the band edges", "method": {"name": "r²SCAN with spin–orbit coupling", "program": "dft", "known_error": "In our tests on 11 semiconductors with no atom heavier than tellurium, r²SCAN's split-off energies were typically 5% under the measured ones (in Carrier and Wei, arXiv:cond-mat/0403409), while its gaps are usually too narrow, and its spin splittings have had only one test against measurement (Sakano et al., arXiv:1205.3005)."}, "notes": ["The bands, and so the gap, were made self-consistent with spin–orbit coupling, with no atom moved.", "The crystal has an inversion, which with time reversal keeps every level twofold, so no band's spins are split.", "The remaining notes are on the crystal's structure and ground state.", "The gap in r²SCAN+rVV10 is typically 20 to 30% too narrow, by our tests."], "values": {"r²SCAN_gap_without_the_coupling_eV": 2.44, "r²SCAN_gap_with_the_coupling_eV": 2.43, "valence_top_at": "Γ", "conduction_bottom_at": "Γ", "valence_spin_splitting_meV": 0, "valence_spin_splitting_coefficient_α_eV_Å": 0, "conduction_spin_splitting_meV": 0, "conduction_spin_splitting_coefficient_α_eV_Å": 0}, "structure": {"cell": {"a": 14.584, "b": 7.39, "c": 10.487, "beta": 125.62}, "sites": [["Cs", "4i", 0.0826, 0, 0.3541], ["Cs", "4i", 0.297, 0, 0.1773], ["Sn", "4i", 0.3818, 0, 0.8129], ["Se", "4i", 0.1953, 0, 0.7662], ["Se", "4i", 0.3925, 0, 0.5868], ["S", "4g", 0, 0.254, 0]], "relaxed_in": "r²SCAN+rVV10", "starting_structure": "a calculated one, made by putting other elements into a structure from the Materials Project or the Crystallography Open Database and relaxing it with the learned potential PET-OMat"}, "ground_state": {"method": "r²SCAN+rVV10", "program": "dft", "energy_above_hull_meV_per_atom": 0, "magnetic_order": "none"}, "notes_on_the_results": {"notes": ["Without the coupling, neither edge is a threefold level that lies clear of the other bands, so no split-off energy is given."]}, "run_times": {"this_property": ["r²SCAN single point, 2 runs (12 atoms): 8 s (24 k-points) and 20 s (96 k-points) on 4 vCPUs (AMD EPYC).", "r²SCAN single point with band energies (12 atoms, 24 k-points, bands at 65 k-points): 9 s on 16 vCPUs (AMD EPYC).", "r²SCAN single point with band energies (12 atoms, 24 k-points, bands at 5 k-points): 9 s on 4 vCPUs (AMD EPYC).", "r²SCAN+SOC single point with band energies (12 atoms, 24 k-points, with a search for the band edges over many further k-points): 32 s on 16 vCPUs (Intel Xeon).", "Together these used 13 vCPU-minutes."]}}